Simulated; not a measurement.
{"series": "Ions by the loss of Br from MHBr3, in the gas", "what_changes": "the central atom, M", "about": "These values are gathered from the members' own records, and the series may have further members that aren't given here. A pair of members is compared in the methods that have both. The methods disagree on it if two put it in opposite orders, each by more than any stated margin, and it's otherwise too close to tell if one is within that margin. Signs are counted likewise. A percentage is null where the mean size is within the margin. Agreement between methods doesn't show that they're right.", "quantities": [{"quantity": "the threshold at 0 K of dissociative attachment, with the electron on what is lost, in eV", "methods_and_checks": ["A threshold is the least energy that an electron has to bring for the parts at rest, with no barrier or resonance calculated, and a negative one means that the step gives out energy. Single points in PySCF, in a triple-zeta basis with diffuse functions (quadruple zeta for CCSD(T)), on ωB97X-D3(BJ) structures, with a shared spin–orbit shift and, unless the value is vertical, zero-point energy. A member may never have been made. Each ion has the lowest form that any start reached. Other isomers weren't searched for, and may lie lower. Thresholds of attachment aren't checked against measurements."], "members": [{"member": "e⁻ + CHBr3 → CHBr2 + Br⁻", "ωB97M-V": -0.74, "PBE0-D3(BJ)": -0.78, "r²SCAN-D4": -0.92, "B2GP-PLYP-D3(BJ)": -0.73, "CCSD(T)": -0.74}, {"member": "e⁻ + SiHBr3 → SiHBr2 + Br⁻", "ωB97M-V": 0.63, "PBE0-D3(BJ)": 0.54, "r²SCAN-D4": 0.46, "B2GP-PLYP-D3(BJ)": 0.59, "CCSD(T)": 0.6}, {"member": "e⁻ + GeHBr3 → GeHBr2 + Br⁻", "ωB97M-V": -0.04, "PBE0-D3(BJ)": -0.01, "r²SCAN-D4": -0.1, "B2GP-PLYP-D3(BJ)": 0.05, "CCSD(T)": 0.03}, {"member": "e⁻ + SnHBr3 → SnHBr2 + Br⁻", "ωB97M-V": -0.15, "PBE0-D3(BJ)": -0.14, "r²SCAN-D4": -0.22, "B2GP-PLYP-D3(BJ)": -0.09, "CCSD(T)": -0.1}], "agreement": {"margin": 0.05, "all methods": {"on_each_member's_sign": {"agree": 3, "disagree": 0, "too_close_to_tell": 1}, "on_each_pair's_order": {"agree": 6, "disagree": 0}}, "PBE0-D3(BJ) against ωB97M-V": {"on_each_member's_sign": {"agree": 3, "disagree": 0, "too_close_to_tell": 1}, "on_each_pair's_order": {"agree": 6, "disagree": 0}, "mean_difference": -0.0225, "mean_absolute_difference_as_percent_of_the_mean_size": 10.9, "mean_absolute_difference_in_changes_between_members_as_percent_of_their_mean_size": 9.7}, "r²SCAN-D4 against ωB97M-V": {"on_each_member's_sign": {"agree": 3, "disagree": 0, "too_close_to_tell": 1}, "on_each_pair's_order": {"agree": 6, "disagree": 0}, "mean_difference": -0.12, "mean_absolute_difference_as_percent_of_the_mean_size": 30.8, "mean_absolute_difference_in_changes_between_members_as_percent_of_their_mean_size": 10.9}, "B2GP-PLYP-D3(BJ) against ωB97M-V": {"on_each_member's_sign": {"agree": 3, "disagree": 0, "too_close_to_tell": 1}, "on_each_pair's_order": {"agree": 6, "disagree": 0}, "mean_difference": 0.03, "mean_absolute_difference_as_percent_of_the_mean_size": 12.8, "mean_absolute_difference_in_changes_between_members_as_percent_of_their_mean_size": 10.4}, "CCSD(T) against ωB97M-V": {"on_each_member's_sign": {"agree": 3, "disagree": 0, "too_close_to_tell": 1}, "on_each_pair's_order": {"agree": 6, "disagree": 0}, "mean_difference": 0.0225, "mean_absolute_difference_as_percent_of_the_mean_size": 9.6, "mean_absolute_difference_in_changes_between_members_as_percent_of_their_mean_size": 8.3}}}, {"quantity": "the threshold at 0 K of dissociative ionisation, in eV", "methods_and_checks": ["A threshold is the least energy that an electron has to bring for the parts at rest, with no barrier or resonance calculated, and a negative one means that the step gives out energy. Single points in PySCF, in a triple-zeta basis with diffuse functions (quadruple zeta for CCSD(T)), on ωB97X-D3(BJ) structures, with a shared spin–orbit shift and, unless the value is vertical, zero-point energy. A member may never have been made. Each ion has the lowest form that any start reached. Other isomers weren't searched for, and may lie lower. The check that follows covers only the members that are marked as within it. On 16 measured thresholds of dissociative ionisation (of halomethanes, three hydrides and three carbonyls), ωB97M-V is off by a mean of 0.25 eV (2.1%), which passes the limit of 3% that was set beforehand, as do its trends."], "members": [{"member": "e⁻ + CHBr3 → CHBr2⁺ + Br + 2 e⁻", "note": "It's within the check.", "ωB97M-V": 10.54, "PBE0-D3(BJ)": 10.6, "r²SCAN-D4": 10.52, "B2GP-PLYP-D3(BJ)": 10.53, "CCSD(T)": 10.6}, {"member": "e⁻ + SiHBr3 → SiHBr2⁺ + Br + 2 e⁻", "ωB97M-V": 11.41, "PBE0-D3(BJ)": 11.52, "r²SCAN-D4": 11.54, "B2GP-PLYP-D3(BJ)": 11.42, "CCSD(T)": 11.47}, {"member": "e⁻ + GeHBr3 → GeHBr2⁺ + Br + 2 e⁻", "ωB97M-V": 11.13, "PBE0-D3(BJ)": 11.22, "r²SCAN-D4": 11.26, "B2GP-PLYP-D3(BJ)": 11.17, "CCSD(T)": 11.19}, {"member": "e⁻ + SnHBr3 → SnHBr2⁺ + Br + 2 e⁻", "ωB97M-V": 11.04, "PBE0-D3(BJ)": 11.09, "r²SCAN-D4": 11.16, "B2GP-PLYP-D3(BJ)": 11.07, "CCSD(T)": 11.1}], "agreement": {"margin": 0.05, "all methods": {"on_each_member's_sign": {"agree": 4, "disagree": 0}, "on_each_pair's_order": {"agree": 6, "disagree": 0}}, "PBE0-D3(BJ) against ωB97M-V": {"on_each_member's_sign": {"agree": 4, "disagree": 0}, "on_each_pair's_order": {"agree": 6, "disagree": 0}, "mean_difference": 0.0775, "mean_absolute_difference_as_percent_of_the_mean_size": 0.7, "mean_absolute_difference_in_changes_between_members_as_percent_of_their_mean_size": 7.8}, "r²SCAN-D4 against ωB97M-V": {"on_each_member's_sign": {"agree": 4, "disagree": 0}, "on_each_pair's_order": {"agree": 6, "disagree": 0}, "mean_difference": 0.09, "mean_absolute_difference_as_percent_of_the_mean_size": 0.9, "mean_absolute_difference_in_changes_between_members_as_percent_of_their_mean_size": 17.0}, "B2GP-PLYP-D3(BJ) against ωB97M-V": {"on_each_member's_sign": {"agree": 4, "disagree": 0}, "on_each_pair's_order": {"agree": 6, "disagree": 0}, "mean_difference": 0.0175, "mean_absolute_difference_as_percent_of_the_mean_size": 0.2, "mean_absolute_difference_in_changes_between_members_as_percent_of_their_mean_size": 6.3}, "CCSD(T) against ωB97M-V": {"on_each_member's_sign": {"agree": 4, "disagree": 0}, "on_each_pair's_order": {"agree": 6, "disagree": 0}, "mean_difference": 0.06, "mean_absolute_difference_as_percent_of_the_mean_size": 0.5, "mean_absolute_difference_in_changes_between_members_as_percent_of_their_mean_size": 0.0}}}, {"quantity": "the threshold at 0 K of dissociative attachment, with the electron on what remains, in eV", "methods_and_checks": ["A threshold is the least energy that an electron has to bring for the parts at rest, with no barrier or resonance calculated, and a negative one means that the step gives out energy. Single points in PySCF, in a triple-zeta basis with diffuse functions (quadruple zeta for CCSD(T)), on ωB97X-D3(BJ) structures, with a shared spin–orbit shift and, unless the value is vertical, zero-point energy. A member may never have been made. Each ion has the lowest form that any start reached. Other isomers weren't searched for, and may lie lower. Thresholds of attachment aren't checked against measurements."], "members": [{"member": "e⁻ + CHBr3 → CHBr2⁻ + Br", "ωB97M-V": 0.8, "PBE0-D3(BJ)": 0.95, "r²SCAN-D4": 0.85, "B2GP-PLYP-D3(BJ)": 0.89, "CCSD(T)": 0.79}, {"member": "e⁻ + SiHBr3 → SiHBr2⁻ + Br", "ωB97M-V": 1.22, "PBE0-D3(BJ)": 1.36, "r²SCAN-D4": 1.43, "B2GP-PLYP-D3(BJ)": 1.35, "CCSD(T)": 1.28}, {"member": "e⁻ + GeHBr3 → GeHBr2⁻ + Br", "ωB97M-V": 0.04, "PBE0-D3(BJ)": 0.22, "r²SCAN-D4": 0.23, "B2GP-PLYP-D3(BJ)": 0.21, "CCSD(T)": 0.14}, {"member": "e⁻ + SnHBr3 → SnHBr2⁻ + Br", "ωB97M-V": -0.21, "PBE0-D3(BJ)": -0.08, "r²SCAN-D4": -0.08, "B2GP-PLYP-D3(BJ)": -0.16, "CCSD(T)": -0.18}], "agreement": {"margin": 0.05, "all methods": {"on_each_member's_sign": {"agree": 3, "disagree": 0, "too_close_to_tell": 1}, "on_each_pair's_order": {"agree": 6, "disagree": 0}}, "PBE0-D3(BJ) against ωB97M-V": {"on_each_member's_sign": {"agree": 3, "disagree": 0, "too_close_to_tell": 1}, "on_each_pair's_order": {"agree": 6, "disagree": 0}, "mean_difference": 0.15, "mean_absolute_difference_as_percent_of_the_mean_size": 26.4, "mean_absolute_difference_in_changes_between_members_as_percent_of_their_mean_size": 3.2}, "r²SCAN-D4 against ωB97M-V": {"on_each_member's_sign": {"agree": 3, "disagree": 0, "too_close_to_tell": 1}, "on_each_pair's_order": {"agree": 6, "disagree": 0}, "mean_difference": 0.145, "mean_absolute_difference_as_percent_of_the_mean_size": 25.6, "mean_absolute_difference_in_changes_between_members_as_percent_of_their_mean_size": 10.7}, "B2GP-PLYP-D3(BJ) against ωB97M-V": {"on_each_member's_sign": {"agree": 3, "disagree": 0, "too_close_to_tell": 1}, "on_each_pair's_order": {"agree": 6, "disagree": 0}, "mean_difference": 0.11, "mean_absolute_difference_as_percent_of_the_mean_size": 19.4, "mean_absolute_difference_in_changes_between_members_as_percent_of_their_mean_size": 7.9}, "CCSD(T) against ωB97M-V": {"on_each_member's_sign": {"agree": 3, "disagree": 0, "too_close_to_tell": 1}, "on_each_pair's_order": {"agree": 6, "disagree": 0}, "mean_difference": 0.045, "mean_absolute_difference_as_percent_of_the_mean_size": 8.8, "mean_absolute_difference_in_changes_between_members_as_percent_of_their_mean_size": 7.1}}}]}